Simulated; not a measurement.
{"material": "amorphous Pr₀.₆Mg₀.₄O₁.₃ on GaN", "family": "amorphous insulators on GaN and silicon carbide", "design": {"channel": "GaN", "host": "Pr", "guest": "Mg", "share": 0.4, "nitrogen": 0}, "what": "one periodic stack of amorphous Pr₀.₆Mg₀.₄O₁.₃ and GaN(0001), with two interfaces", "formula": "Ga120Mg19Pr28H18N120O70", "method": "Quenched from the melt with the learned potential PET-MAD, and partly relaxed in r²SCAN (our DFT code) with the channel's inner planes held. The barriers use this stack's line-up, HSE06 edges for the channel, and dielectric-dependent PBE0 edges for the vibrating glass. The channel is two mirrored halves, whose backs are capped with hydrogen and face each other across a gap.", "check_against_measurements": {"summary": "Barriers for holes were compared with 18 photoemission values from three groups, mostly of simple oxides on GaN. A change of insulator within one group's values was 0.63 eV off, against 1.03 eV for predicting no change, but among the metal oxides alone it was hardly better than predicting no change. Barriers for electrons failed the same check (1.6 eV off, no better than no change), and oxynitrides, the interface's own dipole and the other properties are unchecked.", "properties": {"barrier for holes": {"bar": "missed, with an error in a change of 0.63 eV, where 0.5 was allowed and predicting no change gives 1.03", "least_change_taken_as_resolved": "0.65 eV"}}, "failed": {"barrier for electrons": "an error in a change of 1.63 eV, against a bar of 0.50 and 1.60 for predicting no change"}}, "known_limit": "Against 12 measured cases on GaN and SiC, ten of this method's conduction edges were within about 0.8 eV, as often high as low. MgO's was about 3 eV too low, and that of an oxide of Al and Ti 1.5 eV too high. So a change in the barrier for electrons between insulators was no better than predicting none. Where our DFT code holds a lanthanide's 4f shell in the core, it uses pslibrary's PAW files with an added f projector. That projector was set by agreement with VASP, so a repeat in VASP isn't wholly independent.", "caveats": ["The learned potential treated Pr as La. DFT has Pr with its 4f shell in the core, so the edges leave out any 4f levels.", "By our own rule, a cell is partly crystallised if its cations' strongest Bragg peak is over half a perfect crystal's. Glassy ones have 0.15 to 0.4 of it, and some lie between.", "The hybrid's gaps of these glasses can miss those of real films by about 2 eV either way. Silica's is 9.9 eV against a measured 8.9 (Afanas'ev and Stesmans, 2000), and MgO's barriers on GaN are 2.3 eV for holes and 0.1 for electrons, against a measured 1.2 and 2.8 (Supardan and colleagues, 2019)."], "quench_ps": 13.8, "partly_crystallised": false, "strongest_bragg_peak_of_the_cations": 0.308, "barriers_ev": {"electrons": 1.727, "holes": 0.166}, "r2scan_gap_at_one_k_point_ev": 1.787, "largest_force_left_ev_angstrom": 0.13, "structure_from_learned_potential": {"lattice_angstrom": [[9.567, 5.524, 0.0], [-9.567, 5.524, 0.0], [0.0, 0.0, 47.974]], "sites_fractional": [["Ga", 0.9959, 0.4993, 0.5852], ["Ga", 0.1623, 0.8304, 0.5848], ["Ga", 0.9977, 0.0041, 0.5842], ["Ga", 0.1685, 0.3457, 0.5858], ["Ga", 0.3337, 0.6698, 0.5827], ["Ga", 0.3268, 0.1681, 0.5871], ["Ga", 0.4987, 0.4943, 0.5851], ["Ga", 0.6657, 0.8271, 0.5875], ["Ga", 0.4979, 0.998, 0.5772], ["Ga", 0.6602, 0.3294, 0.5852], ["Ga", 0.8332, 0.6685, 0.5741], ["Ga", 0.8322, 0.1677, 0.5882], ["N", 0.1632, 0.6657, 0.5706], ["N", 0.33, 0.0005, 0.5724], ["N", 0.1649, 0.1727, 0.5718], ["N", 0.3377, 0.5042, 0.5711], ["N", 0.505, 0.8348, 0.5707], ["N", 0.4947, 0.3273, 0.5712], ["N", 0.6628, 0.6634, 0.5704], ["N", 0.8271, 0.9986, 0.5728], ["N", 0.6664, 0.1662, 0.5716], ["N", 0.8278, 0.4968, 0.5709], ["N", 0.0003, 0.8376, 0.5701], ["N", 0.9955, 0.3326, 0.5721], ["Ga", 0.1659, 0.6661, 0.5305], ["Ga", 0.3314, 0.0009, 0.5303], ["Ga", 0.1671, 0.1685, 0.5312], ["Ga", 0.3333, 0.4994, 0.5306], ["Ga", 0.5011, 0.8319, 0.5297], ["Ga", 0.4989, 0.3323, 0.5309], ["Ga", 0.663, 0.6662, 0.5295], ["Ga", 0.832, 0.0001, 0.5317], ["Ga", 0.6693, 0.1683, 0.5302], ["Ga", 0.8331, 0.4969, 0.5296], ["Ga", 0.0027, 0.8368, 0.5291], ["Ga", 0.9997, 0.3326, 0.5314], ["N", 0.0, 0.5, 0.5174], ["N", 0.1667, 0.8333, 0.5174], ["N", 0.0, 0.0, 0.5174], ["N", 0.1667, 0.3333, 0.5174], ["N", 0.3333, 0.6667, 0.5174], ["N", 0.3333, 0.1667, 0.5174], ["N", 0.5, 0.5, 0.5174], ["N", 0.6667, 0.8333, 0.5174], ["N", 0.5, 0.0, 0.5174], ["N", 0.6667, 0.3333, 0.5174], ["N", 0.8333, 0.6667, 0.5174], ["N", 0.8333, 0.1667, 0.5174], ["Ga", 0.0, 0.5, 0.4766], ["Ga", 0.1667, 0.8333, 0.4766], ["Ga", 0.0, 0.0, 0.4766], ["Ga", 0.1667, 0.3333, 0.4766], ["Ga", 0.3333, 0.6667, 0.4766], ["Ga", 0.3333, 0.1667, 0.4766], ["Ga", 0.5, 0.5, 0.4766], ["Ga", 0.6667, 0.8333, 0.4766], ["Ga", 0.5, 0.0, 0.4766], ["Ga", 0.6667, 0.3333, 0.4766], ["Ga", 0.8333, 0.6667, 0.4766], ["Ga", 0.8333, 0.1667, 0.4766], ["N", 0.1667, 0.6667, 0.4632], ["N", 0.3333, 1.0, 0.4632], ["N", 0.1667, 0.1667, 0.4632], ["N", 0.3333, 0.5, 0.4632], ["N", 0.5, 0.8333, 0.4632], ["N", 0.5, 0.3333, 0.4632], ["N", 0.6667, 0.6667, 0.4632], ["N", 0.8333, 1.0, 0.4632], ["N", 0.6667, 0.1667, 0.4632], ["N", 0.8333, 0.5, 0.4632], ["N", 0.0, 0.8333, 0.4632], ["N", 1.0, 0.3333, 0.4632], ["Ga", 0.1667, 0.6667, 0.4224], ["Ga", 0.3333, 1.0, 0.4224], ["Ga", 0.1667, 0.1667, 0.4224], ["Ga", 0.3333, 0.5, 0.4224], ["Ga", 0.5, 0.8333, 0.4224], ["Ga", 0.5, 0.3333, 0.4224], ["Ga", 0.6667, 0.6667, 0.4224], ["Ga", 0.8333, 1.0, 0.4224], ["Ga", 0.6667, 0.1667, 0.4224], ["Ga", 0.8333, 0.5, 0.4224], ["Ga", 0.0, 0.8333, 0.4224], ["Ga", 1.0, 0.3333, 0.4224], ["N", 0.0, 0.5, 0.4091], ["N", 0.1667, 0.8333, 0.4091], ["N", 0.0, 0.0, 0.4091], ["N", 0.1667, 0.3333, 0.4091], ["N", 0.3333, 0.6667, 0.4091], ["N", 0.3333, 0.1667, 0.4091], ["N", 0.5, 0.5, 0.4091], ["N", 0.6667, 0.8333, 0.4091], ["N", 0.5, 0.0, 0.4091], ["N", 0.6667, 0.3333, 0.4091], ["N", 0.8333, 0.6667, 0.4091], ["N", 0.8333, 0.1667, 0.4091], ["Ga", 0.0, 0.5, 0.3683], ["Ga", 0.1667, 0.8333, 0.3683], ["Ga", 0.0, 0.0, 0.3683], ["Ga", 0.1667, 0.3333, 0.3683], ["Ga", 0.3333, 0.6667, 0.3683], ["Ga", 0.3333, 0.1667, 0.3683], ["Ga", 0.5, 0.5, 0.3683], ["Ga", 0.6667, 0.8333, 0.3683], ["Ga", 0.5, 0.0, 0.3683], ["Ga", 0.6667, 0.3333, 0.3683], ["Ga", 0.8333, 0.6667, 0.3683], ["Ga", 0.8333, 0.1667, 0.3683], ["N", 0.1667, 0.6667, 0.355], ["N", 0.3333, 1.0, 0.355], ["N", 0.1667, 0.1667, 0.355], ["N", 0.3333, 0.5, 0.355], ["N", 0.5, 0.8333, 0.355], ["N", 0.5, 0.3333, 0.355], ["N", 0.6667, 0.6667, 0.355], ["N", 0.8333, 1.0, 0.355], ["N", 0.6667, 0.1667, 0.355], ["N", 0.8333, 0.5, 0.355], ["N", 0.0, 0.8333, 0.355], ["N", 1.0, 0.3333, 0.355], ["H", 0.3333, 1.0, 0.3337], ["H", 0.1667, 0.1667, 0.3337], ["H", 0.3333, 0.5, 0.3337], ["H", 0.5, 0.8333, 0.3337], ["H", 0.6667, 0.6667, 0.3337], ["H", 0.6667, 0.1667, 0.3337], ["H", 0.8333, 0.5, 0.3337], ["H", 0.0, 0.8333, 0.3337], ["H", 1.0, 0.3333, 0.3337], ["Ga", 0.0021, 0.5017, 0.9994], ["Ga", 0.1718, 0.8339, 0.0012], ["Ga", 0.007, 0.0006, 0.9993], ["Ga", 0.1617, 0.3249, 0.0011], ["Ga", 0.3377, 0.6623, 0.9996], ["Ga", 0.3356, 0.1681, 0.9994], ["Ga", 0.5004, 0.4947, 0.0007], ["Ga", 0.6678, 0.8307, 0.0088], ["Ga", 0.501, 0.9982, 0.0002], ["Ga", 0.6729, 0.3344, 0.002], ["Ga", 0.8358, 0.6652, 0.0005], ["Ga", 0.8313, 0.1639, 0.9986], ["N", 0.1726, 0.6666, 0.0132], ["N", 0.3362, 0.0009, 0.0136], ["N", 0.1678, 0.1633, 0.0141], ["N", 0.3324, 0.4946, 0.0134], ["N", 0.5002, 0.8307, 0.0138], ["N", 0.5028, 0.3313, 0.0139], ["N", 0.6671, 0.663, 0.0141], ["N", 0.8369, 0.9992, 0.0126], ["N", 0.6679, 0.1626, 0.0138], ["N", 0.839, 0.5031, 0.0144], ["N", 0.0029, 0.8329, 0.0133], ["N", 0.9961, 0.3302, 0.0127], ["Ga", 0.167, 0.6663, 0.054], ["Ga", 0.3336, 0.0007, 0.0541], ["Ga", 0.1675, 0.1664, 0.0544], ["Ga", 0.333, 0.4993, 0.0541], ["Ga", 0.4975, 0.833, 0.0552], ["Ga", 0.4999, 0.3323, 0.0543], ["Ga", 0.6667, 0.6637, 0.0554], ["Ga", 0.8366, 0.0029, 0.0548], ["Ga", 0.667, 0.1661, 0.0542], ["Ga", 0.8347, 0.5005, 0.0546], ["Ga", 0.0006, 0.8335, 0.0541], ["Ga", 0.9994, 0.3334, 0.0538], ["N", 0.0, 0.5, 0.0675], ["N", 0.1667, 0.8333, 0.0675], ["N", 0.0, 0.0, 0.0675], ["N", 0.1667, 0.3333, 0.0675], ["N", 0.3333, 0.6667, 0.0675], ["N", 0.3333, 0.1667, 0.0675], ["N", 0.5, 0.5, 0.0675], ["N", 0.6667, 0.8333, 0.0675], ["N", 0.5, 0.0, 0.0675], ["N", 0.6667, 0.3333, 0.0675], ["N", 0.8333, 0.6667, 0.0675], ["N", 0.8333, 0.1667, 0.0675], ["Ga", 0.0, 0.5, 0.1083], ["Ga", 0.1667, 0.8333, 0.1083], ["Ga", 0.0, 0.0, 0.1083], ["Ga", 0.1667, 0.3333, 0.1083], ["Ga", 0.3333, 0.6667, 0.1083], ["Ga", 0.3333, 0.1667, 0.1083], ["Ga", 0.5, 0.5, 0.1083], ["Ga", 0.6667, 0.8333, 0.1083], ["Ga", 0.5, 0.0, 0.1083], ["Ga", 0.6667, 0.3333, 0.1083], ["Ga", 0.8333, 0.6667, 0.1083], ["Ga", 0.8333, 0.1667, 0.1083], ["N", 0.1667, 0.6667, 0.1216], ["N", 0.3333, 1.0, 0.1216], ["N", 0.1667, 0.1667, 0.1216], ["N", 0.3333, 0.5, 0.1216], ["N", 0.5, 0.8333, 0.1216], ["N", 0.5, 0.3333, 0.1216], ["N", 0.6667, 0.6667, 0.1216], ["N", 0.8333, 1.0, 0.1216], ["N", 0.6667, 0.1667, 0.1216], ["N", 0.8333, 0.5, 0.1216], ["N", 0.0, 0.8333, 0.1216], ["N", 1.0, 0.3333, 0.1216], ["Ga", 0.1667, 0.6667, 0.1624], ["Ga", 0.3333, 1.0, 0.1624], ["Ga", 0.1667, 0.1667, 0.1624], ["Ga", 0.3333, 0.5, 0.1624], ["Ga", 0.5, 0.8333, 0.1624], ["Ga", 0.5, 0.3333, 0.1624], ["Ga", 0.6667, 0.6667, 0.1624], ["Ga", 0.8333, 1.0, 0.1624], ["Ga", 0.6667, 0.1667, 0.1624], ["Ga", 0.8333, 0.5, 0.1624], ["Ga", 0.0, 0.8333, 0.1624], ["Ga", 1.0, 0.3333, 0.1624], ["N", 0.0, 0.5, 0.1758], ["N", 0.1667, 0.8333, 0.1758], ["N", 0.0, 0.0, 0.1758], ["N", 0.1667, 0.3333, 0.1758], ["N", 0.3333, 0.6667, 0.1758], ["N", 0.3333, 0.1667, 0.1758], ["N", 0.5, 0.5, 0.1758], ["N", 0.6667, 0.8333, 0.1758], ["N", 0.5, 0.0, 0.1758], ["N", 0.6667, 0.3333, 0.1758], ["N", 0.8333, 0.6667, 0.1758], ["N", 0.8333, 0.1667, 0.1758], ["Ga", 0.0, 0.5, 0.2165], ["Ga", 0.1667, 0.8333, 0.2165], ["Ga", 0.0, 0.0, 0.2165], ["Ga", 0.1667, 0.3333, 0.2165], ["Ga", 0.3333, 0.6667, 0.2165], ["Ga", 0.3333, 0.1667, 0.2165], ["Ga", 0.5, 0.5, 0.2165], ["Ga", 0.6667, 0.8333, 0.2165], ["Ga", 0.5, 0.0, 0.2165], ["Ga", 0.6667, 0.3333, 0.2165], ["Ga", 0.8333, 0.6667, 0.2165], ["Ga", 0.8333, 0.1667, 0.2165], ["N", 0.1667, 0.6667, 0.2299], ["N", 0.3333, 1.0, 0.2299], ["N", 0.1667, 0.1667, 0.2299], ["N", 0.3333, 0.5, 0.2299], ["N", 0.5, 0.8333, 0.2299], ["N", 0.5, 0.3333, 0.2299], ["N", 0.6667, 0.6667, 0.2299], ["N", 0.8333, 1.0, 0.2299], ["N", 0.6667, 0.1667, 0.2299], ["N", 0.8333, 0.5, 0.2299], ["N", 0.0, 0.8333, 0.2299], ["N", 1.0, 0.3333, 0.2299], ["H", 0.3333, 1.0, 0.2512], ["H", 0.1667, 0.1667, 0.2512], ["H", 0.3333, 0.5, 0.2512], ["H", 0.5, 0.8333, 0.2512], ["H", 0.6667, 0.6667, 0.2512], ["H", 0.6667, 0.1667, 0.2512], ["H", 0.8333, 0.5, 0.2512], ["H", 0.0, 0.8333, 0.2512], ["H", 1.0, 0.3333, 0.2512], ["Mg", 0.3468, 0.0063, 0.9469], ["Pr", 0.4339, 0.6112, 0.6494], ["O", 0.0054, 0.9911, 0.9607], ["Pr", 0.9942, 0.3713, 0.6596], ["O", 0.1943, 0.9674, 0.6788], ["O", 0.0229, 0.0071, 0.7987], ["O", 0.344, 0.7008, 0.6197], ["O", 0.6167, 0.6141, 0.822], ["Pr", 0.7768, 0.5882, 0.642], ["Pr", 0.8796, 0.7805, 0.8167], ["O", 0.7237, 0.8958, 0.7063], ["O", 0.7375, 0.5053, 0.7418], ["O", 0.5673, 0.8871, 0.8171], ["O", 0.6506, 0.316, 0.623], ["O", 0.2585, 0.4128, 0.9129], ["O", 0.2875, 0.2844, 0.8558], ["Mg", 0.1958, 0.6804, 0.948], ["O", 0.0051, 0.0122, 0.622], ["O", 0.533, 0.2057, 0.6711], ["O", 0.6844, 0.1961, 0.8602], ["Mg", 0.5928, 0.7581, 0.8404], ["O", 0.7871, 0.8554, 0.8561], ["O", 0.3783, 0.9614, 0.8535], ["Pr", 0.8287, 0.0896, 0.8658], ["Pr", 0.9962, 0.3386, 0.9335], ["O", 0.9534, 0.0976, 0.7466], ["O", 0.7552, 0.7767, 0.7703], ["O", 0.6238, 0.9618, 0.8999], ["O", 0.6742, 0.7094, 0.9129], ["O", 0.5001, 0.9946, 0.9621], ["Pr", 0.2693, 0.1453, 0.8156], ["O", 0.4704, 0.5194, 0.7439], ["Pr", 0.3119, 0.7874, 0.814], ["O", 0.5959, 0.9699, 0.6591], ["Pr", 0.0592, 0.7273, 0.6927], ["Mg", 0.0925, 0.9283, 0.6439], ["O", 0.7366, 0.5065, 0.8832], ["O", 0.3265, 0.1596, 0.9613], ["O", 0.3239, 0.1573, 0.7255], ["O", 0.1075, 0.7607, 0.7919], ["O", 0.8689, 0.5135, 0.6762], ["Mg", 0.1482, 0.1969, 0.6359], ["O", 0.4405, 0.6177, 0.8646], ["O", 0.347, 0.6531, 0.9609], ["O", 0.9461, 0.3875, 0.8887], ["O", 0.9927, 0.2724, 0.8376], ["Pr", 0.5892, 0.4884, 0.7823], ["O", 0.4624, 0.6838, 0.696], ["Mg", 0.9451, 0.9282, 0.7603], ["O", 0.282, 0.2948, 0.7833], ["Pr", 0.639, 0.9085, 0.7684], ["O", 0.8314, 0.6756, 0.9625], ["O", 0.3073, 0.1713, 0.6254], ["O", 0.9079, 0.7965, 0.6649], ["Pr", 0.1894, 0.4285, 0.8668], ["Pr", 0.9286, 0.5029, 0.8436], ["O", 0.7573, 0.1301, 0.7874], ["O", 0.0358, 0.8697, 0.7332], ["Pr", 0.1769, 0.8324, 0.8822], ["Pr", 0.1929, 0.1564, 0.9239], ["Pr", 0.6951, 0.3506, 0.7042], ["O", 0.2432, 0.7051, 0.909], ["O", 0.9882, 0.517, 0.6225], ["Pr", 0.4658, 0.7272, 0.9076], ["Pr", 0.5244, 0.4464, 0.857], ["O", 0.8194, 0.5335, 0.8049], ["O", 0.3787, 0.0251, 0.7934], ["O", 0.1729, 0.6033, 0.6722], ["O", 0.1793, 0.3386, 0.7203], ["O", 0.0265, 0.5198, 0.9613], ["O", 0.498, 0.4915, 0.9624], ["O", 0.5152, 0.4814, 0.6229], ["O", 0.1394, 0.816, 0.6222], ["Mg", 0.6364, 0.1484, 0.6443], ["O", 0.7026, 0.3442, 0.9648], ["Mg", 0.0059, 0.8198, 0.9481], ["Pr", 0.8026, 0.9664, 0.656], ["O", 0.16, 0.6078, 0.8445], ["Mg", 0.4877, 0.3071, 0.6426], ["Mg", 0.3251, 0.4719, 0.951], ["O", 0.9651, 0.1271, 0.9068], ["Pr", 0.2742, 0.9204, 0.7512], ["O", 0.5178, 0.3095, 0.8192], ["Mg", 0.6521, 0.1656, 0.9478], ["Mg", 0.1722, 0.671, 0.6346], ["Pr", 0.287, 0.5834, 0.7297], ["Mg", 0.3199, 0.3193, 0.7427], ["O", 0.4426, 0.9645, 0.7174], ["O", 0.1436, 0.683, 0.7323], ["O", 0.0345, 0.1669, 0.6688], ["Pr", 0.0094, 0.2263, 0.7899], ["O", 0.8573, 0.2806, 0.7008], ["Pr", 0.8099, 0.9355, 0.9324], ["O", 0.611, 0.5119, 0.6764], ["Pr", 0.9582, 0.5716, 0.7644], ["Pr", 0.6666, 0.4893, 0.9356], ["Pr", 0.5911, 0.1331, 0.8165], ["Mg", 0.5463, 0.8957, 0.6961], ["Mg", 0.3827, 0.0713, 0.6937], ["O", 0.988, 0.8592, 0.9096], ["O", 0.1788, 0.8367, 0.9618], ["Mg", 0.9771, 0.2716, 0.7289], ["O", 0.6069, 0.231, 0.9144], ["O", 0.3137, 0.0326, 0.9082], ["Pr", 0.0949, 0.0828, 0.707], ["O", 0.966, 0.7243, 0.8553], ["O", 0.8151, 0.1433, 0.9595], ["O", 0.1557, 0.3104, 0.9629], ["O", 0.1811, 0.3755, 0.6239], ["O", 0.3945, 0.7712, 0.7673], ["Mg", 0.509, 0.0692, 0.8873], ["Pr", 0.6635, 0.6687, 0.7149], ["Mg", 0.7493, 0.3367, 0.8892], ["O", 0.6613, 0.779, 0.6242], ["O", 0.0238, 0.4034, 0.7613], ["O", 0.8171, 0.1715, 0.6264], ["Mg", 0.8299, 0.7347, 0.884]]}, "structure_after_r2scan": {"lattice_angstrom": [[9.567, 5.524, 0.0], [-9.567, 5.524, 0.0], [0.0, 0.0, 47.974]], "sites_fractional": [["Ga", 0.9979, 0.5009, 0.5857], ["Ga", 0.1638, 0.8317, 0.5852], ["Ga", 0.9998, 0.0063, 0.5846], ["Ga", 0.1684, 0.3464, 0.5858], ["Ga", 0.3349, 0.6705, 0.5829], ["Ga", 0.3291, 0.1709, 0.5875], ["Ga", 0.4996, 0.4965, 0.5861], ["Ga", 0.6689, 0.8301, 0.5876], ["Ga", 0.4991, 0.9986, 0.5784], ["Ga", 0.6617, 0.3312, 0.5858], ["Ga", 0.834, 0.6698, 0.5747], ["Ga", 0.8343, 0.1703, 0.5889], ["N", 0.1647, 0.6674, 0.5706], ["N", 0.3317, 0.0024, 0.5725], ["N", 0.1669, 0.1744, 0.5717], ["N", 0.3386, 0.505, 0.5712], ["N", 0.5068, 0.836, 0.5708], ["N", 0.4966, 0.3304, 0.5715], ["N", 0.6637, 0.6648, 0.5705], ["N", 0.8296, 0.0014, 0.5728], ["N", 0.6675, 0.1675, 0.572], ["N", 0.8295, 0.4985, 0.5711], ["N", 0.0014, 0.8388, 0.5704], ["N", 0.9961, 0.3342, 0.572], ["Ga", 0.1659, 0.6662, 0.5307], ["Ga", 0.3319, 0.0013, 0.5308], ["Ga", 0.1675, 0.1689, 0.5315], ["Ga", 0.3336, 0.4995, 0.531], ["Ga", 0.5013, 0.8324, 0.5301], ["Ga", 0.499, 0.3328, 0.5314], ["Ga", 0.6629, 0.6662, 0.5299], ["Ga", 0.8323, 0.0007, 0.532], ["Ga", 0.6692, 0.1683, 0.5308], ["Ga", 0.8331, 0.497, 0.53], ["Ga", 0.0029, 0.837, 0.5296], ["Ga", 0.9997, 0.3327, 0.5316], ["N", 0.0, 0.5, 0.5174], ["N", 0.1667, 0.8333, 0.5174], ["N", 0.0, 0.0, 0.5174], ["N", 0.1667, 0.3333, 0.5174], ["N", 0.3333, 0.6667, 0.5174], ["N", 0.3333, 0.1667, 0.5174], ["N", 0.5, 0.5, 0.5174], ["N", 0.6667, 0.8333, 0.5174], ["N", 0.5, 0.0, 0.5174], ["N", 0.6667, 0.3333, 0.5174], ["N", 0.8333, 0.6667, 0.5174], ["N", 0.8333, 0.1667, 0.5174], ["Ga", 0.0, 0.5, 0.4766], ["Ga", 0.1667, 0.8333, 0.4766], ["Ga", 0.0, 0.0, 0.4766], ["Ga", 0.1667, 0.3333, 0.4766], ["Ga", 0.3333, 0.6667, 0.4766], ["Ga", 0.3333, 0.1667, 0.4766], ["Ga", 0.5, 0.5, 0.4766], ["Ga", 0.6667, 0.8333, 0.4766], ["Ga", 0.5, 0.0, 0.4766], ["Ga", 0.6667, 0.3333, 0.4766], ["Ga", 0.8333, 0.6667, 0.4766], ["Ga", 0.8333, 0.1667, 0.4766], ["N", 0.1667, 0.6667, 0.4632], ["N", 0.3333, 1.0, 0.4632], ["N", 0.1667, 0.1667, 0.4632], ["N", 0.3333, 0.5, 0.4632], ["N", 0.5, 0.8333, 0.4632], ["N", 0.5, 0.3333, 0.4632], ["N", 0.6667, 0.6667, 0.4632], ["N", 0.8333, 1.0, 0.4632], ["N", 0.6667, 0.1667, 0.4632], ["N", 0.8333, 0.5, 0.4632], ["N", 0.0, 0.8333, 0.4632], ["N", 1.0, 0.3333, 0.4632], ["Ga", 0.1667, 0.6667, 0.4224], ["Ga", 0.3333, 1.0, 0.4224], ["Ga", 0.1667, 0.1667, 0.4224], ["Ga", 0.3333, 0.5, 0.4224], ["Ga", 0.5, 0.8333, 0.4224], ["Ga", 0.5, 0.3333, 0.4224], ["Ga", 0.6667, 0.6667, 0.4224], ["Ga", 0.8333, 1.0, 0.4224], ["Ga", 0.6667, 0.1667, 0.4224], ["Ga", 0.8333, 0.5, 0.4224], ["Ga", 0.0, 0.8333, 0.4224], ["Ga", 1.0, 0.3333, 0.4224], ["N", 0.0, 0.5, 0.4091], ["N", 0.1667, 0.8333, 0.4091], ["N", 0.0, 0.0, 0.4091], ["N", 0.1667, 0.3333, 0.4091], ["N", 0.3333, 0.6667, 0.4091], ["N", 0.3333, 0.1667, 0.4091], ["N", 0.5, 0.5, 0.4091], ["N", 0.6667, 0.8333, 0.4091], ["N", 0.5, 0.0, 0.4091], ["N", 0.6667, 0.3333, 0.4091], ["N", 0.8333, 0.6667, 0.4091], ["N", 0.8333, 0.1667, 0.4091], ["Ga", 0.0, 0.5, 0.3683], ["Ga", 0.1667, 0.8333, 0.3683], ["Ga", 0.0, 0.0, 0.3683], ["Ga", 0.1667, 0.3333, 0.3683], ["Ga", 0.3333, 0.6667, 0.3683], ["Ga", 0.3333, 0.1667, 0.3683], ["Ga", 0.5, 0.5, 0.3683], ["Ga", 0.6667, 0.8333, 0.3683], ["Ga", 0.5, 0.0, 0.3683], ["Ga", 0.6667, 0.3333, 0.3683], ["Ga", 0.8333, 0.6667, 0.3683], ["Ga", 0.8333, 0.1667, 0.3683], ["N", 0.1667, 0.6667, 0.355], ["N", 0.3333, 1.0, 0.355], ["N", 0.1667, 0.1667, 0.355], ["N", 0.3333, 0.5, 0.355], ["N", 0.5, 0.8333, 0.355], ["N", 0.5, 0.3333, 0.355], ["N", 0.6667, 0.6667, 0.355], ["N", 0.8333, 1.0, 0.355], ["N", 0.6667, 0.1667, 0.355], ["N", 0.8333, 0.5, 0.355], ["N", 0.0, 0.8333, 0.355], ["N", 1.0, 0.3333, 0.355], ["H", 0.3333, 1.0, 0.3337], ["H", 0.1667, 0.1667, 0.3337], ["H", 0.3333, 0.5, 0.3337], ["H", 0.5, 0.8333, 0.3337], ["H", 0.6667, 0.6667, 0.3337], ["H", 0.6667, 0.1667, 0.3337], ["H", 0.8333, 0.5, 0.3337], ["H", 0.0, 0.8333, 0.3337], ["H", 1.0, 0.3333, 0.3337], ["Ga", 0.0016, 0.5018, 0.9988], ["Ga", 0.1704, 0.8348, 0.0008], ["Ga", 0.0049, 0.0016, 0.999], ["Ga", 0.1607, 0.3253, 0.0005], ["Ga", 0.3371, 0.663, 0.9992], ["Ga", 0.3334, 0.1683, 0.9988], ["Ga", 0.498, 0.4942, 0.0001], ["Ga", 0.667, 0.8309, 0.0079], ["Ga", 0.5, 0.9998, 0.9997], ["Ga", 0.6713, 0.335, 0.0014], ["Ga", 0.8353, 0.6643, 0.0], ["Ga", 0.8309, 0.1656, 0.9978], ["N", 0.1719, 0.6675, 0.013], ["N", 0.3352, 0.0015, 0.0136], ["N", 0.1664, 0.1638, 0.0141], ["N", 0.3313, 0.4952, 0.0133], ["N", 0.4999, 0.8318, 0.0135], ["N", 0.501, 0.3313, 0.0138], ["N", 0.6662, 0.663, 0.0137], ["N", 0.8355, 0.0005, 0.0125], ["N", 0.6677, 0.1636, 0.0136], ["N", 0.8386, 0.5027, 0.0143], ["N", 0.0015, 0.8336, 0.0131], ["N", 0.9957, 0.3308, 0.0126], ["Ga", 0.1669, 0.6665, 0.0536], ["Ga", 0.3334, 0.0009, 0.0538], ["Ga", 0.1673, 0.1665, 0.0541], ["Ga", 0.3327, 0.4992, 0.0538], ["Ga", 0.4974, 0.8332, 0.0548], ["Ga", 0.4996, 0.3322, 0.054], ["Ga", 0.6666, 0.6638, 0.0549], ["Ga", 0.8363, 0.0031, 0.0544], ["Ga", 0.6671, 0.1663, 0.0538], ["Ga", 0.8347, 0.5004, 0.0542], ["Ga", 0.0005, 0.8336, 0.0537], ["Ga", 0.9992, 0.3334, 0.0534], ["N", 0.0, 0.5, 0.0675], ["N", 0.1667, 0.8333, 0.0675], ["N", 0.0, 0.0, 0.0675], ["N", 0.1667, 0.3333, 0.0675], ["N", 0.3333, 0.6667, 0.0675], ["N", 0.3333, 0.1667, 0.0675], ["N", 0.5, 0.5, 0.0675], ["N", 0.6667, 0.8333, 0.0675], ["N", 0.5, 0.0, 0.0675], ["N", 0.6667, 0.3333, 0.0675], ["N", 0.8333, 0.6667, 0.0675], ["N", 0.8333, 0.1667, 0.0675], ["Ga", 0.0, 0.5, 0.1083], ["Ga", 0.1667, 0.8333, 0.1083], ["Ga", 0.0, 0.0, 0.1083], ["Ga", 0.1667, 0.3333, 0.1083], ["Ga", 0.3333, 0.6667, 0.1083], ["Ga", 0.3333, 0.1667, 0.1083], ["Ga", 0.5, 0.5, 0.1083], ["Ga", 0.6667, 0.8333, 0.1083], ["Ga", 0.5, 0.0, 0.1083], ["Ga", 0.6667, 0.3333, 0.1083], ["Ga", 0.8333, 0.6667, 0.1083], ["Ga", 0.8333, 0.1667, 0.1083], ["N", 0.1667, 0.6667, 0.1216], ["N", 0.3333, 1.0, 0.1216], ["N", 0.1667, 0.1667, 0.1216], ["N", 0.3333, 0.5, 0.1216], ["N", 0.5, 0.8333, 0.1216], ["N", 0.5, 0.3333, 0.1216], ["N", 0.6667, 0.6667, 0.1216], ["N", 0.8333, 1.0, 0.1216], ["N", 0.6667, 0.1667, 0.1216], ["N", 0.8333, 0.5, 0.1216], ["N", 0.0, 0.8333, 0.1216], ["N", 1.0, 0.3333, 0.1216], ["Ga", 0.1667, 0.6667, 0.1624], ["Ga", 0.3333, 1.0, 0.1624], ["Ga", 0.1667, 0.1667, 0.1624], ["Ga", 0.3333, 0.5, 0.1624], ["Ga", 0.5, 0.8333, 0.1624], ["Ga", 0.5, 0.3333, 0.1624], ["Ga", 0.6667, 0.6667, 0.1624], ["Ga", 0.8333, 1.0, 0.1624], ["Ga", 0.6667, 0.1667, 0.1624], ["Ga", 0.8333, 0.5, 0.1624], ["Ga", 0.0, 0.8333, 0.1624], ["Ga", 1.0, 0.3333, 0.1624], ["N", 0.0, 0.5, 0.1758], ["N", 0.1667, 0.8333, 0.1758], ["N", 0.0, 0.0, 0.1758], ["N", 0.1667, 0.3333, 0.1758], ["N", 0.3333, 0.6667, 0.1758], ["N", 0.3333, 0.1667, 0.1758], ["N", 0.5, 0.5, 0.1758], ["N", 0.6667, 0.8333, 0.1758], ["N", 0.5, 0.0, 0.1758], ["N", 0.6667, 0.3333, 0.1758], ["N", 0.8333, 0.6667, 0.1758], ["N", 0.8333, 0.1667, 0.1758], ["Ga", 0.0, 0.5, 0.2165], ["Ga", 0.1667, 0.8333, 0.2165], ["Ga", 0.0, 0.0, 0.2165], ["Ga", 0.1667, 0.3333, 0.2165], ["Ga", 0.3333, 0.6667, 0.2165], ["Ga", 0.3333, 0.1667, 0.2165], ["Ga", 0.5, 0.5, 0.2165], ["Ga", 0.6667, 0.8333, 0.2165], ["Ga", 0.5, 0.0, 0.2165], ["Ga", 0.6667, 0.3333, 0.2165], ["Ga", 0.8333, 0.6667, 0.2165], ["Ga", 0.8333, 0.1667, 0.2165], ["N", 0.1667, 0.6667, 0.2299], ["N", 0.3333, 1.0, 0.2299], ["N", 0.1667, 0.1667, 0.2299], ["N", 0.3333, 0.5, 0.2299], ["N", 0.5, 0.8333, 0.2299], ["N", 0.5, 0.3333, 0.2299], ["N", 0.6667, 0.6667, 0.2299], ["N", 0.8333, 1.0, 0.2299], ["N", 0.6667, 0.1667, 0.2299], ["N", 0.8333, 0.5, 0.2299], ["N", 0.0, 0.8333, 0.2299], ["N", 1.0, 0.3333, 0.2299], ["H", 0.3333, 1.0, 0.2512], ["H", 0.1667, 0.1667, 0.2512], ["H", 0.3333, 0.5, 0.2512], ["H", 0.5, 0.8333, 0.2512], ["H", 0.6667, 0.6667, 0.2512], ["H", 0.6667, 0.1667, 0.2512], ["H", 0.8333, 0.5, 0.2512], ["H", 0.0, 0.8333, 0.2512], ["H", 1.0, 0.3333, 0.2512], ["Mg", 0.3442, 0.0083, 0.9458], ["Pr", 0.4549, 0.6385, 0.6503], ["O", 0.998, 0.9916, 0.9607], ["Pr", 0.0039, 0.3797, 0.6603], ["O", 0.2027, 0.9754, 0.6793], ["O", 0.0234, 0.0156, 0.8002], ["O", 0.3465, 0.7054, 0.6195], ["O", 0.6341, 0.635, 0.8215], ["Pr", 0.7816, 0.5948, 0.643], ["Pr", 0.8913, 0.7871, 0.8175], ["O", 0.7393, 0.9067, 0.7041], ["O", 0.7543, 0.5222, 0.7408], ["O", 0.5777, 0.907, 0.8183], ["O", 0.6532, 0.3205, 0.6234], ["O", 0.2408, 0.4076, 0.9124], ["O", 0.292, 0.2973, 0.8538], ["Mg", 0.1957, 0.6826, 0.9476], ["O", 0.0108, 0.0184, 0.6221], ["O", 0.5401, 0.2139, 0.672], ["O", 0.6835, 0.2099, 0.8585], ["Mg", 0.6024, 0.7724, 0.8402], ["O", 0.7938, 0.8702, 0.8569], ["O", 0.3747, 0.967, 0.8536], ["Pr", 0.8267, 0.101, 0.8635], ["Pr", 0.9989, 0.341, 0.9316], ["O", 0.9637, 0.1065, 0.7463], ["O", 0.7606, 0.7828, 0.7699], ["O", 0.6278, 0.9732, 0.8993], ["O", 0.6718, 0.7184, 0.9148], ["O", 0.4985, 0.9994, 0.9618], ["Pr", 0.2718, 0.1567, 0.814], ["O", 0.4782, 0.5289, 0.7448], ["Pr", 0.318, 0.8038, 0.8143], ["O", 0.5948, 0.9657, 0.6581], ["Pr", 0.067, 0.738, 0.6932], ["Mg", 0.0991, 0.9355, 0.6446], ["O", 0.7195, 0.511, 0.885], ["O", 0.3193, 0.1563, 0.9612], ["O", 0.3296, 0.1646, 0.727], ["O", 0.1091, 0.7732, 0.7928], ["O", 0.8802, 0.5231, 0.6761], ["Mg", 0.1533, 0.2035, 0.6365], ["O", 0.4466, 0.6262, 0.8638], ["O", 0.3476, 0.6554, 0.9607], ["O", 0.9425, 0.3995, 0.8887], ["O", 0.9939, 0.2967, 0.8365], ["Pr", 0.6125, 0.5116, 0.7813], ["O", 0.4723, 0.6951, 0.6972], ["Mg", 0.9517, 0.9365, 0.761], ["O", 0.2608, 0.2986, 0.7826], ["Pr", 0.6421, 0.9149, 0.77], ["O", 0.8334, 0.6701, 0.9621], ["O", 0.3127, 0.1783, 0.6255], ["O", 0.9139, 0.8059, 0.6651], ["Pr", 0.1958, 0.438, 0.8658], ["Pr", 0.9382, 0.5044, 0.8428], ["O", 0.7598, 0.1435, 0.7853], ["O", 0.0435, 0.8777, 0.7336], ["Pr", 0.177, 0.8343, 0.8813], ["Pr", 0.1804, 0.1485, 0.9234], ["Pr", 0.7072, 0.3629, 0.704], ["O", 0.2476, 0.7155, 0.9092], ["O", 0.9915, 0.5223, 0.6228], ["Pr", 0.4704, 0.7394, 0.9055], ["Pr", 0.53, 0.457, 0.8539], ["O", 0.8278, 0.5389, 0.8044], ["O", 0.3794, 0.0332, 0.7938], ["O", 0.1808, 0.6102, 0.6726], ["O", 0.1886, 0.3482, 0.7193], ["O", 0.0287, 0.519, 0.9611], ["O", 0.4917, 0.4885, 0.9621], ["O", 0.5172, 0.49, 0.6239], ["O", 0.1438, 0.8215, 0.6225], ["Mg", 0.6404, 0.151, 0.6455], ["O", 0.6962, 0.3443, 0.9645], ["Mg", 0.0019, 0.8229, 0.9476], ["Pr", 0.814, 0.9756, 0.6567], ["O", 0.1718, 0.6259, 0.8458], ["Mg", 0.4924, 0.3154, 0.6438], ["Mg", 0.3212, 0.4726, 0.9495], ["O", 0.9627, 0.1359, 0.9039], ["Pr", 0.2816, 0.929, 0.751], ["O", 0.522, 0.324, 0.8153], ["Mg", 0.6507, 0.169, 0.9466], ["Mg", 0.1763, 0.6758, 0.6353], ["Pr", 0.2936, 0.5923, 0.7303], ["Mg", 0.3252, 0.33, 0.7435], ["O", 0.4555, 0.977, 0.7179], ["O", 0.1544, 0.6963, 0.7323], ["O", 0.0398, 0.1728, 0.6691], ["Pr", 0.0171, 0.2377, 0.7894], ["O", 0.8637, 0.2856, 0.7005], ["Pr", 0.8108, 0.9488, 0.9299], ["O", 0.618, 0.5193, 0.6772], ["Pr", 0.9705, 0.5833, 0.764], ["Pr", 0.6622, 0.492, 0.9351], ["Pr", 0.5977, 0.1513, 0.8139], ["Mg", 0.5583, 0.9075, 0.6967], ["Mg", 0.3907, 0.0806, 0.6949], ["O", 0.9897, 0.8748, 0.9097], ["O", 0.1755, 0.8378, 0.9616], ["Mg", 0.9859, 0.2807, 0.7287], ["O", 0.6046, 0.2355, 0.9137], ["O", 0.3077, 0.0381, 0.9076], ["Pr", 0.1036, 0.0921, 0.7082], ["O", 0.9616, 0.7213, 0.8573], ["O", 0.8154, 0.1479, 0.9587], ["O", 0.1537, 0.3101, 0.9626], ["O", 0.176, 0.3764, 0.6235], ["O", 0.3984, 0.7806, 0.7682], ["Mg", 0.5073, 0.0795, 0.8857], ["Pr", 0.6698, 0.6766, 0.7153], ["Mg", 0.7452, 0.3466, 0.8884], ["O", 0.6729, 0.7869, 0.6242], ["O", 0.0393, 0.4183, 0.7605], ["O", 0.8221, 0.1758, 0.627], ["Mg", 0.8286, 0.7425, 0.8845]]}, "definitions": "The barrier for holes is the channel's valence edge less the insulator's, and that for electrons is the insulator's conduction edge less the channel's. By our own rule, the glass's valence edge passes over one filled level for every 20 anions, which in oxides usually puts it 0.2 to 0.7 eV under the highest, and with nitrogen can put it further. Its conduction edge passes over up to as many empty levels that are spread over fewer than ten atoms.", "run_times": ["r²SCAN and HSE06 on the channel's crystal in our DFT code (4 atoms): 11 s on 16 vCPUs (Intel Xeon).", "melt, quench and vibrations of the glass with PET-MAD, 6 runs (99 atoms): 1,389 to 1,573 s each on 4 vCPUs (AMD EPYC).", "r²SCAN relaxation of the glass in our DFT code, 6 runs (99 atoms): 199 to 1,887 s each on 16 vCPUs (Intel Xeon).", "levels of the glass in our DFT code, once with HSE06 and twice with dielectric-dependent PBE0, 6 runs (99 atoms): 348 to 487 s each on 16 vCPUs (Intel Xeon).", "melt and quench of the insulator on the channel with PET-MAD, 10 runs (285 atoms): 791 to 1,974 s each on 16 vCPUs (AMD EPYC, Intel Xeon).", "r²SCAN relaxation of the stack in our DFT code, 10 runs (375 atoms): 391 to 1,023 s each on 16 vCPUs (AMD EPYC, Intel Xeon)."]}